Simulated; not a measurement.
{"formula": "Ir3Ge7", "space_group": "Im-3m", "property": "a calculation that gave no result", "of": {"calculation": "the Boltzmann equation for a metal", "settings": {"spin-orbit": true, "functional": "PBEsol"}}, "method": {"name": "An attempt at harmonic phonons and their coupling to the electrons by linear response in PBEsol, with spin–orbit coupling, and then at the Boltzmann equation", "program": "dft"}, "structure": {"cell": {"a": 8.704}, "sites": [["Ir", "12e", 0.3398, 0, 0], ["Ge", "12d", 0.25, 0, 0.5], ["Ge", "16f", 0.1673, 0.1673, 0.1673]], "relaxed_in": "r²SCAN", "starting_structure": "a calculated one from the Materials Project"}, "ground_state": {"method": "r²SCAN", "program": "dft", "energy_above_hull_meV_per_atom": 10, "magnetic_order": "none"}, "notes_on_the_results": {"notes": ["No value is given. The calculation needed more memory than a run is given here. For the linear response, the crystal was first relaxed again in PBEsol, where its volume is 0.9% smaller. The second relaxation has no spin–orbit coupling.", "The remaining notes are on the crystal's structure and ground state.", "Spin–orbit coupling takes the ground state's density of states at the Fermi level from 0.07 to 0.13 per eV per atom."]}, "run_times": {"this_calculation": ["PBEsol single point, 2 runs (20 atoms): 10 s (3×3×3 k-mesh) and 20 s (7×7×7 k-mesh) on 4 vCPUs (AMD EPYC).", "PBEsol relaxation (20 atoms, 5×5×5 k-mesh, 5 steps): 23 s on 4 vCPUs (AMD EPYC).", "PBEsol+SOC DFPT electron–phonon coupling with its ground state, Boltzmann resistivity and Eliashberg equations, out of memory (20 atoms, 4×4×4 k-mesh, 2×2×2 q-mesh): 10 h on 60 vCPUs (AMD EPYC).", "Together these used 603 vCPU-hours."]}}